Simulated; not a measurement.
{"formula": "Sc2Ti2O7", "space_group": "C2/m", "property": "surface energy and band edges", "of": {"face": "(0 1 0)", "termination": "Sc, with 2 O at 0.13 Å beneath it as cut"}, "method": {"name": "r²SCAN on a slab, with HSE06 for the band edges that are marked so", "program": "dft", "known_error": "In our tests on ten faces, ionisation energies were on average 0.4 eV off in HSE06 and 0.8 in r²SCAN, and up to 1.1 and 1.7 too low (MgO), and seven faces' affinities 0.3 and 0.4 eV off on average, and up to 0.9 and 1.2; the surface energy is untested."}, "notes": ["The band edges are the crystal's own, and leave out the face's states in the gap.", "The cut breaks 12.4 Sc–O (2.05 Å) bonds per nm², for the two new faces together.", "The slab is bare and stoichiometric. A learned potential (PET-OMat) chose its cut and starting positions, from which r²SCAN relaxed it, with its middle held. A reconstruction may have been missed.", "The remaining notes are on the crystal's structure and ground state.", "In a wide-gap oxide of Ti, V, Nb, Ta, Mo or W, the gap in r²SCAN is typically 0 to 15% below the measured edge of absorption, by our tests."], "values": {"surface_energy_J_per_m2": 1.36, "ionisation_energy_eV": 7.03, "electron_affinity_eV": 2.84, "ionisation_energy_hse06_eV": 7.77, "electron_affinity_hse06_eV": 2.34, "gap_at_face_eV": 3.79, "filled_surface_states_above_valence_top_eV": 0.4, "tensile_surface_stress_averaged_over_directions_N_per_m": 0.1, "outer_atoms_move_out_from_slab_middle_A": {"Sc": -0.27}}, "structure": {"cell": {"a": 6.364, "b": 8.892, "c": 5.171, "beta": 100.38}, "sites": [["Sc", "4g", 0, 0.3126, 0], ["Ti", "4i", 0.2542, 0, 0.395], ["O", "2c", 0, 0, 0.5], ["O", "4i", 0.4318, 0, 0.7315], ["O", "8j", 0.2288, 0.1724, 0.1996]], "relaxed_in": "r²SCAN", "starting_structure": "a calculated one from the Materials Project", "slab": {"atoms": 55, "thickness_A": 22.2, "surface_cell": {"a": 5.17, "b": 6.36, "gamma": 79.6}}}, "ground_state": {"method": "r²SCAN", "program": "dft", "energy_above_hull_meV_per_atom": 10, "magnetic_order": "none"}, "run_times": {"this_property": ["The learned potential PET-OMat, first guess at the structure, which DFT may not use (11 atoms): 10 s on 4 vCPUs (AMD EPYC).", "The learned potential PET-OMat, screening and relaxations of candidate slabs, 3 runs (at most 128 atoms): from 48 s (1 face) to 9.6 min (14 faces) on 16 vCPUs, summing to 11 min.", "r²SCAN relaxation in a fixed cell, 6 runs (cell with vacuum): from 10 s (22 atoms, 12 k-points, 5 steps) to 24 s (66 atoms, 9 k-points, 6 steps) on 16 vCPUs (AMD EPYC), summing to 1.7 min.", "r²SCAN single point, 5 runs (cell with vacuum): from 9 s (44 atoms, 6 k-points) to 24 s (66 atoms, 12 k-points) on 16 vCPUs (AMD EPYC), summing to 76 s.", "r²SCAN single point, 7 runs: from 8 s (11 atoms, 96 k-points) to 26 s (33 atoms, 16 k-points, cell with vacuum) on 4 vCPUs (AMD EPYC), summing to 95 s.", "r²SCAN single point with band energies, 3 runs (cell with vacuum): from 22 s (33 atoms, 16 k-points, bands at 38 k-points) to 44 s (55 atoms, 16 k-points, bands at 29 k-points) on 16 vCPUs (AMD EPYC), summing to 1.8 min.", "r²SCAN single point with band energies, 2 runs (11 atoms, bands at 1 k-point): 5 s (36 k-points) and 6 s (48 k-points) on 4 vCPUs (AMD EPYC).", "HSE06 single point with band energies (11 atoms, 36 k-points, bands at 7 k-points): 9 s on 16 vCPUs (AMD EPYC).", "HSE06 single point, 3 runs (cell with vacuum): from 2.5 min (22 atoms, 9 k-points) to 8.3 min (44 atoms, 6 k-points) on 16 vCPUs (AMD EPYC), summing to 14 min.", "Together these used 8.2 vCPU-hours.", "These runs were for 3 cuts of its faces together."]}}